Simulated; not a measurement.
{"formula": "RbDyO2", "space_group": "R-3m", "property": "point defect", "of": {"defect": "interstitial Dy"}, "method": {"name": "HSE06 supercell at one k-point, with the atoms held where r²SCAN left them after a search in PBEsol, and corrected for its size, with the 4f electrons of Dy held in the core, as many as Dy³⁺ has", "program": "VASP 6.6.1, with our DFT code for the band gap and the permittivities, and pydefect 0.10.1 for the correction", "known_error": "This sort of defect wasn't checked systematically, but donors' levels deeper than 0.1 eV were 0.3 eV from measured ones on average, and anion vacancies' 0.5 eV; any level at which the 4f shell of Dy gains or loses an electron is missing, and so is any charge that needs one."}, "notes": ["Charges from +3 to +1 were calculated, in a supercell of 48 atoms whose images lie 9.7 Å apart. There, at one mean-value k-point, away from Γ, VASP relaxed ten defect structures with PBEsol, and then, with r²SCAN, the best at each charge that the defect held. A relaxation stops, often at its first step in the second functional, once it is predicted to gain under 4 meV more in the first or 8 meV in the second, and that gain is counted. One that runs out of steps may have up to 50 meV left. The size correction (after Kumagai and Oba) uses a static permittivity of 10.0 to 17.0 by axis.", "Only its likeliest places were calculated, so a lower one may have been missed. Only the nearest neighbours are listed, so longer bonds may be left out.", "The remaining notes are on the crystal's structure and ground state.", "Dy is calculated as trivalent, with its 4f electrons held in the core, so their moment and levels are left out. Its PAW file is pslibrary's, regenerated with an added f projector that was set by agreement with VASP.", "The gap in r²SCAN is usually too narrow, but the 4f levels that are left out, above all Pr's and Tb's, can really lie inside a wide gap, and make the real one narrower still."], "caution": "Some of these results are doubtful; see the notes after them.", "values": {"host_band_gap_eV": 5.08, "stable_charges": null, "transition_levels": [{"charges": "+3/+1", "above_valence_band_eV": 3.69, "below_conduction_band_eV": 1.39}, {"charges": "+1/0", "above_valence_band_eV": null, "below_conduction_band_eV": null}]}, "structure": {"cell": {"a": 3.478, "c": 19.527}, "sites": [["Rb", "3a", 0, 0, 0], ["Dy", "3b", 0, 0, 0.5], ["O", "6c", 0, 0, 0.2253]], "relaxed_in": "r²SCAN", "starting_structure": "a measured one from the Crystallography Open Database"}, "ground_state": {"method": "r²SCAN", "program": "our DFT code", "energy_above_hull_meV_per_atom": 0, "magnetic_order_without_4f_moments": "none"}, "notes_on_the_results": {"notes": ["VASP then ran HSE06 on three of the defect's structures and on the perfect cell, with the atoms held. Those are the states that were stable in r²SCAN or might become so, and the hybrid hasn't tested any other charge. The valence-band top is the perfect cell's highest level, moved by r²SCAN's step from its k-point to the true top, and the gap of 5.1 eV is HSE06's by our DFT code. The 4f electrons of Dy are held in the core, so any band edge, level or trapping that they would bring is left out.", "The study in r²SCAN has these doubts. No charge more negative than +1 was calculated. The defect may rearrange again to take more carriers, so which of those are stable isn't known. The hybrid ran only on its structures, so a level beside a charge of 0 isn't settled here either.", "As the Fermi level rises through the gap, the defect's charge seems to go from +3 to +1, then 0. (+3/+1) lies 3.69 eV above the valence-band top and 1.39 eV below the conduction-band bottom. It takes more than one electron at once (negative U), and there the charge +2 lies 0.48 eV higher. (+1/0) isn't settled: at a charge of 0, its electron might trap itself in so polar a crystal, and no distortion that would trap it was calculated. It isn't known whether the defect can turn negative.", "Counting from the valence-band top, the study from r²SCAN's energies, in the same gap, has (+3/+1) at 3.74 eV; (+1/0) not settled. Not all of that study's levels are settled.", "At a charge of +3, it has 4 O at 2.13 to 2.29 Å. At a charge of +1, it has 3 O at 2.14 Å, and one Dy atom has moved 1.4 Å away from it.", "HSE06 often makes so wide a gap too narrow, by a few tenths of an eV or, in the widest, by over 2 eV, so levels may lie further from one edge or both than is given, and one just inside the true gap may be missed.", "Another form of this crystal is 2 meV per atom lower, so this one may be unstable to a distortion that this supercell can't hold."]}, "run_times": {"this_property": ["Our DFT code, r²SCAN single point (4 atoms, 196 k-points): 5 s on 4 vCPUs (AMD EPYC).", "Our DFT code, HSE06 single point with band energies (4 atoms, 81 k-points, bands at 2 k-points): 19 s on 16 vCPUs (AMD EPYC).", "Our DFT code, r²SCAN single point with band energies (4 atoms, 432 k-points, bands at 4 k-points): 7 s on 4 vCPUs (AMD EPYC).", "Our DFT code, r²SCAN DFPT Γ-point phonons, permittivity and Born charges with their ground state (4 atoms, 196 k-points, 256-point k-mesh for the field's response in a reduced basis, 672-point k-mesh for the sum of the electric susceptibility): 99 s on 4 vCPUs (Intel Xeon 6975P-C).", "pydefect, finite-size charge corrections, 16 runs: 2 to 4 s each on 4 vCPUs, summing to 44 s.", "Its runs, timed or not, include those on the perfect crystal, and the semilocal search for the defect's structures."]}}